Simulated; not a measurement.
{"material": "amorphous Al₀.₈Ga₀.₂O₁.₅ on GaN", "family": "amorphous insulators on GaN and silicon carbide", "design": {"channel": "GaN", "host": "Al", "guest": "Ga", "share": 0.2, "nitrogen": 0}, "what": "one periodic stack of amorphous Al₀.₈Ga₀.₂O₁.₅ and GaN(0001), with two interfaces", "formula": "Al40Ga130H18N120O84", "method": "Quenched from the melt with the learned potential PET-MAD, and partly relaxed in r²SCAN with the channel's inner planes held. The barriers use this stack's line-up, HSE06 edges for the channel, and dielectric-dependent PBE0 edges for the vibrating glass. The channel is two mirrored halves, whose backs are capped with hydrogen and face each other across a gap.", "check_against_measurements": {"summary": "Barriers for holes were compared with 18 photoemission values from three groups, mostly of simple oxides on GaN. A change of insulator within one group's values was 0.63 eV off, against 1.03 eV for predicting no change, but among the metal oxides alone it was hardly better than predicting no change. Barriers for electrons failed the same check (1.6 eV off, no better than no change), and oxynitrides, the interface's own dipole and the other properties are unchecked.", "properties": {"barrier for holes": {"bar": "missed, with an error in a change of 0.63 eV, where 0.5 was allowed and predicting no change gives 1.03", "least_change_taken_as_resolved": "0.65 eV"}}, "failed": {"barrier for electrons": "an error in a change of 1.63 eV, against a bar of 0.50 and 1.60 for predicting no change"}}, "known_limit": "Against 12 measured cases on GaN and SiC, ten of this method's conduction edges were within about 0.8 eV, as often high as low. MgO's was about 3 eV too low, and that of an oxide of Al and Ti 1.5 eV too high. So a change in the barrier for electrons between insulators was no better than predicting none.", "caveats": ["By our own rule, a cell is partly crystallised if its cations' strongest Bragg peak is over half a perfect crystal's. Glassy ones have 0.15 to 0.4 of it, and some lie between.", "The hybrid's gaps of these glasses can miss those of real films by about 2 eV either way. Silica's is 9.9 eV against a measured 8.9 (Afanas'ev and Stesmans, 2000), and MgO's barriers on GaN are 2.3 eV for holes and 0.1 for electrons, against a measured 1.2 and 2.8 (Supardan and colleagues, 2019)."], "against_photoemission": "This very pair wasn't compared. In the check's Al₂O₃ on GaN, the insulator's conduction edge over the channel's valence edge is 0.13 eV above the median of 3 series of measurements (whose values span 0.8 eV), and the barrier for holes is within 0.1 eV of the median of 2 series of measurements (whose values span 0.8 eV). This design may miss by another amount.", "quench_ps": 13.8, "partly_crystallised": false, "strongest_bragg_peak_of_the_cations": 0.241, "barriers_ev": {"electrons": 1.7, "holes": 1.748}, "r2scan_gap_at_one_k_point_ev": 2.121, "largest_force_left_ev_angstrom": 0.094, "structure_from_learned_potential": {"lattice_angstrom": [[9.567, 5.524, 0.0], [-9.567, 5.524, 0.0], [0.0, 0.0, 45.296]], "sites_fractional": [["Ga", 0.0036, 0.4978, 0.6191], ["Ga", 0.1653, 0.8273, 0.6189], ["Ga", 0.0, 0.9951, 0.6179], ["Ga", 0.1681, 0.3282, 0.6159], ["Ga", 0.335, 0.6633, 0.618], ["Ga", 0.3366, 0.1607, 0.6173], ["Ga", 0.5052, 0.4965, 0.6193], ["Ga", 0.6621, 0.836, 0.621], ["Ga", 0.4962, 0.9946, 0.6181], ["Ga", 0.6732, 0.3225, 0.6204], ["Ga", 0.8296, 0.6541, 0.6235], ["Ga", 0.8327, 0.1595, 0.6167], ["N", 0.1676, 0.661, 0.6046], ["N", 0.3297, 0.9926, 0.6038], ["N", 0.1678, 0.1605, 0.6039], ["N", 0.3379, 0.4951, 0.6043], ["N", 0.4987, 0.8304, 0.6043], ["N", 0.5077, 0.3305, 0.6062], ["N", 0.6702, 0.6685, 0.6082], ["N", 0.833, 0.9929, 0.6046], ["N", 0.6654, 0.1578, 0.6037], ["N", 0.8335, 0.4946, 0.606], ["N", 0.9929, 0.8233, 0.6067], ["N", 0.0016, 0.3304, 0.6046], ["Ga", 0.1668, 0.6659, 0.5619], ["Ga", 0.3327, 0.9986, 0.5614], ["Ga", 0.1667, 0.1655, 0.5613], ["Ga", 0.3345, 0.5, 0.5616], ["Ga", 0.5004, 0.8333, 0.5618], ["Ga", 0.5016, 0.3333, 0.5624], ["Ga", 0.6683, 0.6679, 0.5634], ["Ga", 0.8329, 0.9986, 0.5618], ["Ga", 0.6661, 0.1658, 0.5614], ["Ga", 0.8331, 0.4997, 0.5627], ["Ga", 0.9984, 0.8311, 0.5629], ["Ga", 0.0001, 0.3336, 0.5616], ["N", 0.0, 0.5, 0.548], ["N", 0.1667, 0.8333, 0.548], ["N", 0.0, 0.0, 0.548], ["N", 0.1667, 0.3333, 0.548], ["N", 0.3333, 0.6667, 0.548], ["N", 0.3333, 0.1667, 0.548], ["N", 0.5, 0.5, 0.548], ["N", 0.6667, 0.8333, 0.548], ["N", 0.5, 0.0, 0.548], ["N", 0.6667, 0.3333, 0.548], ["N", 0.8333, 0.6667, 0.548], ["N", 0.8333, 0.1667, 0.548], ["Ga", 0.0, 0.5, 0.5048], ["Ga", 0.1667, 0.8333, 0.5048], ["Ga", 0.0, 0.0, 0.5048], ["Ga", 0.1667, 0.3333, 0.5048], ["Ga", 0.3333, 0.6667, 0.5048], ["Ga", 0.3333, 0.1667, 0.5048], ["Ga", 0.5, 0.5, 0.5048], ["Ga", 0.6667, 0.8333, 0.5048], ["Ga", 0.5, 0.0, 0.5048], ["Ga", 0.6667, 0.3333, 0.5048], ["Ga", 0.8333, 0.6667, 0.5048], ["Ga", 0.8333, 0.1667, 0.5048], ["N", 0.1667, 0.6667, 0.4906], ["N", 0.3333, 1.0, 0.4906], ["N", 0.1667, 0.1667, 0.4906], ["N", 0.3333, 0.5, 0.4906], ["N", 0.5, 0.8333, 0.4906], ["N", 0.5, 0.3333, 0.4906], ["N", 0.6667, 0.6667, 0.4906], ["N", 0.8333, 1.0, 0.4906], ["N", 0.6667, 0.1667, 0.4906], ["N", 0.8333, 0.5, 0.4906], ["N", 0.0, 0.8333, 0.4906], ["N", 1.0, 0.3333, 0.4906], ["Ga", 0.1667, 0.6667, 0.4474], ["Ga", 0.3333, 1.0, 0.4474], ["Ga", 0.1667, 0.1667, 0.4474], ["Ga", 0.3333, 0.5, 0.4474], ["Ga", 0.5, 0.8333, 0.4474], ["Ga", 0.5, 0.3333, 0.4474], ["Ga", 0.6667, 0.6667, 0.4474], ["Ga", 0.8333, 1.0, 0.4474], ["Ga", 0.6667, 0.1667, 0.4474], ["Ga", 0.8333, 0.5, 0.4474], ["Ga", 0.0, 0.8333, 0.4474], ["Ga", 1.0, 0.3333, 0.4474], ["N", 0.0, 0.5, 0.4333], ["N", 0.1667, 0.8333, 0.4333], ["N", 0.0, 0.0, 0.4333], ["N", 0.1667, 0.3333, 0.4333], ["N", 0.3333, 0.6667, 0.4333], ["N", 0.3333, 0.1667, 0.4333], ["N", 0.5, 0.5, 0.4333], ["N", 0.6667, 0.8333, 0.4333], ["N", 0.5, 0.0, 0.4333], ["N", 0.6667, 0.3333, 0.4333], ["N", 0.8333, 0.6667, 0.4333], ["N", 0.8333, 0.1667, 0.4333], ["Ga", 0.0, 0.5, 0.3901], ["Ga", 0.1667, 0.8333, 0.3901], ["Ga", 0.0, 0.0, 0.3901], ["Ga", 0.1667, 0.3333, 0.3901], ["Ga", 0.3333, 0.6667, 0.3901], ["Ga", 0.3333, 0.1667, 0.3901], ["Ga", 0.5, 0.5, 0.3901], ["Ga", 0.6667, 0.8333, 0.3901], ["Ga", 0.5, 0.0, 0.3901], ["Ga", 0.6667, 0.3333, 0.3901], ["Ga", 0.8333, 0.6667, 0.3901], ["Ga", 0.8333, 0.1667, 0.3901], ["N", 0.1667, 0.6667, 0.3759], ["N", 0.3333, 1.0, 0.3759], ["N", 0.1667, 0.1667, 0.3759], ["N", 0.3333, 0.5, 0.3759], ["N", 0.5, 0.8333, 0.3759], ["N", 0.5, 0.3333, 0.3759], ["N", 0.6667, 0.6667, 0.3759], ["N", 0.8333, 1.0, 0.3759], ["N", 0.6667, 0.1667, 0.3759], ["N", 0.8333, 0.5, 0.3759], ["N", 0.0, 0.8333, 0.3759], ["N", 1.0, 0.3333, 0.3759], ["H", 0.3333, 1.0, 0.3534], ["H", 0.1667, 0.1667, 0.3534], ["H", 0.3333, 0.5, 0.3534], ["H", 0.5, 0.8333, 0.3534], ["H", 0.6667, 0.6667, 0.3534], ["H", 0.6667, 0.1667, 0.3534], ["H", 0.8333, 0.5, 0.3534], ["H", 0.0, 0.8333, 0.3534], ["H", 1.0, 0.3333, 0.3534], ["Ga", 0.001, 0.5028, 0.9984], ["Ga", 0.1728, 0.833, 0.9952], ["Ga", 0.0033, 0.0061, 0.9993], ["Ga", 0.1685, 0.3351, 0.0009], ["Ga", 0.3404, 0.6666, 0.0013], ["Ga", 0.3383, 0.1665, 0.0004], ["Ga", 0.5, 0.495, 0.0004], ["Ga", 0.6734, 0.8338, 0.0023], ["Ga", 0.5025, 0.9969, 0.0031], ["Ga", 0.6715, 0.3382, 0.0015], ["Ga", 0.8362, 0.6657, 0.9983], ["Ga", 0.8342, 0.1712, 0.9989], ["N", 0.1724, 0.669, 0.0126], ["N", 0.3333, 0.9972, 0.0142], ["N", 0.171, 0.1682, 0.0135], ["N", 0.3347, 0.4975, 0.015], ["N", 0.5058, 0.832, 0.016], ["N", 0.5024, 0.3318, 0.0154], ["N", 0.6687, 0.6634, 0.0136], ["N", 0.8372, 0.0058, 0.0145], ["N", 0.6688, 0.168, 0.0141], ["N", 0.8367, 0.5043, 0.0151], ["N", 0.0049, 0.8363, 0.0113], ["N", 0.0014, 0.3357, 0.0137], ["Ga", 0.1671, 0.6675, 0.0562], ["Ga", 0.332, 0.9988, 0.057], ["Ga", 0.1674, 0.1667, 0.0571], ["Ga", 0.3335, 0.4995, 0.0577], ["Ga", 0.5006, 0.8327, 0.0583], ["Ga", 0.5001, 0.3329, 0.0577], ["Ga", 0.6672, 0.6655, 0.0571], ["Ga", 0.8342, 0.0016, 0.0574], ["Ga", 0.6676, 0.1672, 0.0575], ["Ga", 0.8343, 0.5012, 0.0574], ["Ga", 0.0014, 0.8336, 0.0558], ["Ga", 0.9999, 0.3341, 0.0569], ["N", 0.0, 0.5, 0.0715], ["N", 0.1667, 0.8333, 0.0715], ["N", 0.0, 0.0, 0.0715], ["N", 0.1667, 0.3333, 0.0715], ["N", 0.3333, 0.6667, 0.0715], ["N", 0.3333, 0.1667, 0.0715], ["N", 0.5, 0.5, 0.0715], ["N", 0.6667, 0.8333, 0.0715], ["N", 0.5, 0.0, 0.0715], ["N", 0.6667, 0.3333, 0.0715], ["N", 0.8333, 0.6667, 0.0715], ["N", 0.8333, 0.1667, 0.0715], ["Ga", 0.0, 0.5, 0.1147], ["Ga", 0.1667, 0.8333, 0.1147], ["Ga", 0.0, 0.0, 0.1147], ["Ga", 0.1667, 0.3333, 0.1147], ["Ga", 0.3333, 0.6667, 0.1147], ["Ga", 0.3333, 0.1667, 0.1147], ["Ga", 0.5, 0.5, 0.1147], ["Ga", 0.6667, 0.8333, 0.1147], ["Ga", 0.5, 0.0, 0.1147], ["Ga", 0.6667, 0.3333, 0.1147], ["Ga", 0.8333, 0.6667, 0.1147], ["Ga", 0.8333, 0.1667, 0.1147], ["N", 0.1667, 0.6667, 0.1288], ["N", 0.3333, 1.0, 0.1288], ["N", 0.1667, 0.1667, 0.1288], ["N", 0.3333, 0.5, 0.1288], ["N", 0.5, 0.8333, 0.1288], ["N", 0.5, 0.3333, 0.1288], ["N", 0.6667, 0.6667, 0.1288], ["N", 0.8333, 1.0, 0.1288], ["N", 0.6667, 0.1667, 0.1288], ["N", 0.8333, 0.5, 0.1288], ["N", 0.0, 0.8333, 0.1288], ["N", 1.0, 0.3333, 0.1288], ["Ga", 0.1667, 0.6667, 0.172], ["Ga", 0.3333, 1.0, 0.172], ["Ga", 0.1667, 0.1667, 0.172], ["Ga", 0.3333, 0.5, 0.172], ["Ga", 0.5, 0.8333, 0.172], ["Ga", 0.5, 0.3333, 0.172], ["Ga", 0.6667, 0.6667, 0.172], ["Ga", 0.8333, 1.0, 0.172], ["Ga", 0.6667, 0.1667, 0.172], ["Ga", 0.8333, 0.5, 0.172], ["Ga", 0.0, 0.8333, 0.172], ["Ga", 1.0, 0.3333, 0.172], ["N", 0.0, 0.5, 0.1861], ["N", 0.1667, 0.8333, 0.1861], ["N", 0.0, 0.0, 0.1861], ["N", 0.1667, 0.3333, 0.1861], ["N", 0.3333, 0.6667, 0.1861], ["N", 0.3333, 0.1667, 0.1861], ["N", 0.5, 0.5, 0.1861], ["N", 0.6667, 0.8333, 0.1861], ["N", 0.5, 0.0, 0.1861], ["N", 0.6667, 0.3333, 0.1861], ["N", 0.8333, 0.6667, 0.1861], ["N", 0.8333, 0.1667, 0.1861], ["Ga", 0.0, 0.5, 0.2294], ["Ga", 0.1667, 0.8333, 0.2294], ["Ga", 0.0, 0.0, 0.2294], ["Ga", 0.1667, 0.3333, 0.2294], ["Ga", 0.3333, 0.6667, 0.2294], ["Ga", 0.3333, 0.1667, 0.2294], ["Ga", 0.5, 0.5, 0.2294], ["Ga", 0.6667, 0.8333, 0.2294], ["Ga", 0.5, 0.0, 0.2294], ["Ga", 0.6667, 0.3333, 0.2294], ["Ga", 0.8333, 0.6667, 0.2294], ["Ga", 0.8333, 0.1667, 0.2294], ["N", 0.1667, 0.6667, 0.2435], ["N", 0.3333, 1.0, 0.2435], ["N", 0.1667, 0.1667, 0.2435], ["N", 0.3333, 0.5, 0.2435], ["N", 0.5, 0.8333, 0.2435], ["N", 0.5, 0.3333, 0.2435], ["N", 0.6667, 0.6667, 0.2435], ["N", 0.8333, 1.0, 0.2435], ["N", 0.6667, 0.1667, 0.2435], ["N", 0.8333, 0.5, 0.2435], ["N", 0.0, 0.8333, 0.2435], ["N", 1.0, 0.3333, 0.2435], ["H", 0.3333, 1.0, 0.266], ["H", 0.1667, 0.1667, 0.266], ["H", 0.3333, 0.5, 0.266], ["H", 0.5, 0.8333, 0.266], ["H", 0.6667, 0.6667, 0.266], ["H", 0.6667, 0.1667, 0.266], ["H", 0.8333, 0.5, 0.266], ["H", 0.0, 0.8333, 0.266], ["H", 1.0, 0.3333, 0.266], ["O", 0.5415, 0.1867, 0.8675], ["O", 0.8314, 0.9274, 0.7119], ["O", 0.8985, 0.5502, 0.8468], ["O", 0.7752, 0.2432, 0.7631], ["O", 0.1881, 0.7481, 0.8722], ["O", 0.6818, 0.7308, 0.7643], ["Al", 0.1881, 0.1663, 0.67], ["O", 0.3698, 0.1608, 0.9601], ["O", 0.6844, 0.8419, 0.9611], ["O", 0.7974, 0.5871, 0.6654], ["Al", 0.507, 0.5072, 0.8793], ["O", 0.2828, 0.4875, 0.706], ["O", 0.4062, 0.1492, 0.7528], ["O", 0.3287, 0.1485, 0.6578], ["Al", 0.9184, 0.0846, 0.822], ["Al", 0.9027, 0.3275, 0.7353], ["Al", 0.7621, 0.5617, 0.8294], ["O", 0.7258, 0.466, 0.7948], ["Al", 0.3828, 0.0177, 0.9437], ["O", 0.3592, 0.649, 0.6571], ["O", 0.8381, 0.6819, 0.9564], ["O", 0.6771, 0.355, 0.9611], ["Al", 0.9389, 0.581, 0.6851], ["O", 0.1291, 0.7872, 0.6574], ["O", 0.2694, 0.4612, 0.7963], ["Al", 0.0101, 0.6835, 0.8703], ["O", 0.7747, 0.7281, 0.8251], ["Al", 0.5274, 0.8307, 0.9478], ["O", 0.2131, 0.8603, 0.9548], ["O", 0.4996, 0.9494, 0.7661], ["O", 0.3063, 0.9782, 0.8312], ["O", 0.5321, 0.3983, 0.9073], ["Al", 0.8897, 0.5652, 0.9359], ["O", 0.9529, 0.2564, 0.7048], ["O", 0.3408, 0.797, 0.7021], ["O", 0.797, 0.4105, 0.9112], ["O", 0.1574, 0.4896, 0.8568], ["Ga", 0.3343, 0.8332, 0.847], ["O", 0.2898, 0.712, 0.8144], ["O", 0.3677, 0.5071, 0.9042], ["O", 0.1642, 0.3384, 0.959], ["Al", 0.1959, 0.7721, 0.9161], ["Al", 0.6836, 0.7844, 0.8021], ["O", 0.084, 0.9663, 0.7489], ["O", 0.2294, 0.2204, 0.7646], ["Al", 0.7371, 0.248, 0.9332], ["O", 0.3477, 0.9447, 0.9078], ["O", 0.5459, 0.7676, 0.7086], ["Al", 0.6946, 0.7706, 0.7243], ["Ga", 0.3358, 0.4887, 0.9438], ["Al", 0.8293, 0.8194, 0.8675], ["O", 0.0116, 0.2132, 0.9055], ["O", 0.8534, 0.1661, 0.657], ["O", 0.5478, 0.1678, 0.9257], ["O", 0.7363, 0.9663, 0.8026], ["Al", 0.6268, 0.4865, 0.6872], ["Al", 0.142, 0.9805, 0.8427], ["O", 0.5046, 0.6705, 0.8086], ["O", 0.472, 0.9943, 0.6583], ["O", 0.0039, 0.6874, 0.9097], ["O", 0.8898, 0.6554, 0.7605], ["Ga", 0.8432, 0.8488, 0.9423], ["Al", 0.5331, 0.0467, 0.893], ["Al", 0.0139, 0.3616, 0.8399], ["Al", 0.2588, 0.5697, 0.8885], ["Al", 0.5132, 0.3187, 0.9428], ["Al", 0.2424, 0.1085, 0.7328], ["O", 0.9801, 0.5214, 0.9601], ["O", 0.3797, 0.4507, 0.8492], ["Al", 0.3679, 0.6666, 0.7173], ["O", 0.6656, 0.8981, 0.66], ["O", 0.0155, 0.0334, 0.659], ["O", 0.9679, 0.3911, 0.8037], ["O", 0.8663, 0.2031, 0.8459], ["O", 0.506, 0.5026, 0.6617], ["Al", 0.7859, 0.3437, 0.7961], ["O", 0.9694, 0.1486, 0.7814], ["O", 0.5338, 0.3135, 0.6978], ["O", 0.4022, 0.6632, 0.9629], ["O", 0.0776, 0.3841, 0.7493], ["O", 0.0543, 0.7162, 0.7092], ["Al", 0.4058, 0.2778, 0.7762], ["Al", 0.7075, 0.5738, 0.76], ["Al", 0.2122, 0.8382, 0.6908], ["O", 0.6328, 0.4727, 0.8566], ["O", 0.8444, 0.9777, 0.8551], ["O", 0.6251, 0.1856, 0.8092], ["Al", 0.4308, 0.5624, 0.7774], ["O", 0.4929, 0.9604, 0.963], ["Al", 0.3447, 0.4947, 0.6693], ["O", 0.0442, 0.0021, 0.8127], ["O", 0.553, 0.0562, 0.7086], ["O", 0.9801, 0.0294, 0.9588], ["O", 0.2079, 0.3296, 0.6566], ["Al", 0.3337, 0.5743, 0.8305], ["O", 0.5238, 0.948, 0.8583], ["O", 0.6781, 0.599, 0.7189], ["O", 0.2869, 0.0049, 0.7083], ["O", 0.3881, 0.6862, 0.8628], ["O", 0.1841, 0.1994, 0.7081], ["O", 0.3951, 0.2475, 0.8143], ["Ga", 0.8613, 0.1169, 0.8826], ["Ga", 0.0534, 0.7833, 0.7474], ["Al", 0.5154, 0.1617, 0.6806], ["O", 0.999, 0.8319, 0.8597], ["Al", 0.8571, 0.309, 0.6764], ["O", 0.8541, 0.8775, 0.9045], ["Al", 0.0896, 0.3356, 0.7869], ["O", 0.686, 0.2753, 0.6598], ["O", 0.6357, 0.6975, 0.875], ["Al", 0.5238, 0.8997, 0.6847], ["Ga", 0.6503, 0.3598, 0.8844], ["O", 0.4644, 0.4419, 0.9608], ["O", 0.2419, 0.8406, 0.7557], ["Ga", 0.5626, 0.8137, 0.8761], ["O", 0.5452, 0.8757, 0.9114], ["Al", 0.4167, 0.0029, 0.7372], ["Al", 0.1311, 0.3254, 0.7174], ["Ga", 0.3383, 0.7796, 0.778], ["Al", 0.468, 0.1486, 0.8318], ["O", 0.507, 0.4589, 0.7668], ["Al", 0.0709, 0.0681, 0.7771], ["O", 0.2238, 0.6306, 0.9198], ["O", 0.9812, 0.4771, 0.66], ["Ga", 0.8487, 0.0139, 0.6775], ["O", 0.2207, 0.1369, 0.8609], ["O", 0.1015, 0.2616, 0.8263], ["O", 0.3694, 0.6546, 0.7554], ["O", 0.8486, 0.2023, 0.9573], ["Al", 0.2691, 0.2773, 0.8386], ["O", 0.7241, 0.1355, 0.9014], ["Al", 0.0037, 0.1956, 0.9428], ["Ga", 0.662, 0.0667, 0.7853], ["O", 0.8602, 0.4218, 0.7088]]}, "structure_after_r2scan": {"lattice_angstrom": [[9.567, 5.524, 0.0], [-9.567, 5.524, 0.0], [0.0, 0.0, 45.296]], "sites_fractional": [["Ga", 0.0031, 0.5005, 0.6192], ["Ga", 0.1645, 0.8292, 0.6192], ["Ga", 0.9999, 0.9975, 0.6185], ["Ga", 0.1682, 0.3312, 0.6162], ["Ga", 0.3344, 0.6656, 0.6182], ["Ga", 0.336, 0.1631, 0.618], ["Ga", 0.5042, 0.4994, 0.6199], ["Ga", 0.6619, 0.8394, 0.6216], ["Ga", 0.4966, 0.9978, 0.6185], ["Ga", 0.673, 0.3256, 0.6205], ["Ga", 0.8287, 0.6571, 0.6234], ["Ga", 0.833, 0.1629, 0.6172], ["N", 0.1673, 0.6639, 0.6047], ["N", 0.3294, 0.9953, 0.6041], ["N", 0.1676, 0.163, 0.6042], ["N", 0.3379, 0.4978, 0.6043], ["N", 0.4985, 0.833, 0.6046], ["N", 0.507, 0.3331, 0.6065], ["N", 0.6692, 0.671, 0.6083], ["N", 0.8332, 0.9961, 0.6049], ["N", 0.6659, 0.1607, 0.6039], ["N", 0.8331, 0.4974, 0.6059], ["N", 0.9929, 0.8262, 0.6066], ["N", 0.0018, 0.3334, 0.6047], ["Ga", 0.1668, 0.6663, 0.562], ["Ga", 0.3327, 0.9989, 0.5617], ["Ga", 0.1668, 0.1658, 0.5615], ["Ga", 0.3346, 0.5003, 0.5617], ["Ga", 0.5003, 0.8337, 0.562], ["Ga", 0.5016, 0.3337, 0.5627], ["Ga", 0.6681, 0.6683, 0.5635], ["Ga", 0.8329, 0.9989, 0.562], ["Ga", 0.6661, 0.1659, 0.5616], ["Ga", 0.833, 0.5, 0.5627], ["Ga", 0.9983, 0.8315, 0.5629], ["Ga", 0.0002, 0.3339, 0.5617], ["N", 0.0, 0.5, 0.548], ["N", 0.1667, 0.8333, 0.548], ["N", 0.0, 0.0, 0.548], ["N", 0.1667, 0.3333, 0.548], ["N", 0.3333, 0.6667, 0.548], ["N", 0.3333, 0.1667, 0.548], ["N", 0.5, 0.5, 0.548], ["N", 0.6667, 0.8333, 0.548], ["N", 0.5, 0.0, 0.548], ["N", 0.6667, 0.3333, 0.548], ["N", 0.8333, 0.6667, 0.548], ["N", 0.8333, 0.1667, 0.548], ["Ga", 0.0, 0.5, 0.5048], ["Ga", 0.1667, 0.8333, 0.5048], ["Ga", 0.0, 0.0, 0.5048], ["Ga", 0.1667, 0.3333, 0.5048], ["Ga", 0.3333, 0.6667, 0.5048], ["Ga", 0.3333, 0.1667, 0.5048], ["Ga", 0.5, 0.5, 0.5048], ["Ga", 0.6667, 0.8333, 0.5048], ["Ga", 0.5, 0.0, 0.5048], ["Ga", 0.6667, 0.3333, 0.5048], ["Ga", 0.8333, 0.6667, 0.5048], ["Ga", 0.8333, 0.1667, 0.5048], ["N", 0.1667, 0.6667, 0.4906], ["N", 0.3333, 1.0, 0.4906], ["N", 0.1667, 0.1667, 0.4906], ["N", 0.3333, 0.5, 0.4906], ["N", 0.5, 0.8333, 0.4906], ["N", 0.5, 0.3333, 0.4906], ["N", 0.6667, 0.6667, 0.4906], ["N", 0.8333, 1.0, 0.4906], ["N", 0.6667, 0.1667, 0.4906], ["N", 0.8333, 0.5, 0.4906], ["N", 0.0, 0.8333, 0.4906], ["N", 1.0, 0.3333, 0.4906], ["Ga", 0.1667, 0.6667, 0.4474], ["Ga", 0.3333, 1.0, 0.4474], ["Ga", 0.1667, 0.1667, 0.4474], ["Ga", 0.3333, 0.5, 0.4474], ["Ga", 0.5, 0.8333, 0.4474], ["Ga", 0.5, 0.3333, 0.4474], ["Ga", 0.6667, 0.6667, 0.4474], ["Ga", 0.8333, 1.0, 0.4474], ["Ga", 0.6667, 0.1667, 0.4474], ["Ga", 0.8333, 0.5, 0.4474], ["Ga", 0.0, 0.8333, 0.4474], ["Ga", 1.0, 0.3333, 0.4474], ["N", 0.0, 0.5, 0.4333], ["N", 0.1667, 0.8333, 0.4333], ["N", 0.0, 0.0, 0.4333], ["N", 0.1667, 0.3333, 0.4333], ["N", 0.3333, 0.6667, 0.4333], ["N", 0.3333, 0.1667, 0.4333], ["N", 0.5, 0.5, 0.4333], ["N", 0.6667, 0.8333, 0.4333], ["N", 0.5, 0.0, 0.4333], ["N", 0.6667, 0.3333, 0.4333], ["N", 0.8333, 0.6667, 0.4333], ["N", 0.8333, 0.1667, 0.4333], ["Ga", 0.0, 0.5, 0.3901], ["Ga", 0.1667, 0.8333, 0.3901], ["Ga", 0.0, 0.0, 0.3901], ["Ga", 0.1667, 0.3333, 0.3901], ["Ga", 0.3333, 0.6667, 0.3901], ["Ga", 0.3333, 0.1667, 0.3901], ["Ga", 0.5, 0.5, 0.3901], ["Ga", 0.6667, 0.8333, 0.3901], ["Ga", 0.5, 0.0, 0.3901], ["Ga", 0.6667, 0.3333, 0.3901], ["Ga", 0.8333, 0.6667, 0.3901], ["Ga", 0.8333, 0.1667, 0.3901], ["N", 0.1667, 0.6667, 0.3759], ["N", 0.3333, 1.0, 0.3759], ["N", 0.1667, 0.1667, 0.3759], ["N", 0.3333, 0.5, 0.3759], ["N", 0.5, 0.8333, 0.3759], ["N", 0.5, 0.3333, 0.3759], ["N", 0.6667, 0.6667, 0.3759], ["N", 0.8333, 1.0, 0.3759], ["N", 0.6667, 0.1667, 0.3759], ["N", 0.8333, 0.5, 0.3759], ["N", 0.0, 0.8333, 0.3759], ["N", 1.0, 0.3333, 0.3759], ["H", 0.3333, 1.0, 0.3534], ["H", 0.1667, 0.1667, 0.3534], ["H", 0.3333, 0.5, 0.3534], ["H", 0.5, 0.8333, 0.3534], ["H", 0.6667, 0.6667, 0.3534], ["H", 0.6667, 0.1667, 0.3534], ["H", 0.8333, 0.5, 0.3534], ["H", 0.0, 0.8333, 0.3534], ["H", 1.0, 0.3333, 0.3534], ["Ga", 0.9972, 0.505, 0.9983], ["Ga", 0.1693, 0.8358, 0.9955], ["Ga", 0.9999, 0.0084, 0.9993], ["Ga", 0.165, 0.3369, 0.0009], ["Ga", 0.3369, 0.6685, 0.0015], ["Ga", 0.3348, 0.1688, 0.001], ["Ga", 0.4966, 0.4971, 0.0008], ["Ga", 0.6692, 0.8357, 0.0024], ["Ga", 0.4988, 0.9991, 0.0034], ["Ga", 0.6679, 0.34, 0.002], ["Ga", 0.8331, 0.6679, 0.9986], ["Ga", 0.8302, 0.173, 0.999], ["N", 0.1691, 0.6708, 0.0125], ["N", 0.3303, 0.9995, 0.0145], ["N", 0.1675, 0.1703, 0.0137], ["N", 0.3316, 0.4996, 0.015], ["N", 0.5025, 0.8341, 0.016], ["N", 0.4991, 0.3341, 0.0157], ["N", 0.6656, 0.6656, 0.0137], ["N", 0.8336, 0.0072, 0.0145], ["N", 0.6657, 0.1698, 0.0143], ["N", 0.8337, 0.5062, 0.0153], ["N", 0.002, 0.8388, 0.0115], ["N", 0.9983, 0.3378, 0.0137], ["Ga", 0.1665, 0.6676, 0.0562], ["Ga", 0.3317, 0.9991, 0.0572], ["Ga", 0.1668, 0.167, 0.0571], ["Ga", 0.3331, 0.4997, 0.0577], ["Ga", 0.5003, 0.833, 0.0583], ["Ga", 0.4999, 0.3333, 0.0579], ["Ga", 0.6669, 0.6658, 0.0571], ["Ga", 0.8339, 0.0017, 0.0573], ["Ga", 0.6674, 0.1674, 0.0575], ["Ga", 0.8339, 0.5014, 0.0575], ["Ga", 0.0009, 0.834, 0.0558], ["Ga", 0.9995, 0.3344, 0.0568], ["N", 0.0, 0.5, 0.0715], ["N", 0.1667, 0.8333, 0.0715], ["N", 0.0, 0.0, 0.0715], ["N", 0.1667, 0.3333, 0.0715], ["N", 0.3333, 0.6667, 0.0715], ["N", 0.3333, 0.1667, 0.0715], ["N", 0.5, 0.5, 0.0715], ["N", 0.6667, 0.8333, 0.0715], ["N", 0.5, 0.0, 0.0715], ["N", 0.6667, 0.3333, 0.0715], ["N", 0.8333, 0.6667, 0.0715], ["N", 0.8333, 0.1667, 0.0715], ["Ga", 0.0, 0.5, 0.1147], ["Ga", 0.1667, 0.8333, 0.1147], ["Ga", 0.0, 0.0, 0.1147], ["Ga", 0.1667, 0.3333, 0.1147], ["Ga", 0.3333, 0.6667, 0.1147], ["Ga", 0.3333, 0.1667, 0.1147], ["Ga", 0.5, 0.5, 0.1147], ["Ga", 0.6667, 0.8333, 0.1147], ["Ga", 0.5, 0.0, 0.1147], ["Ga", 0.6667, 0.3333, 0.1147], ["Ga", 0.8333, 0.6667, 0.1147], ["Ga", 0.8333, 0.1667, 0.1147], ["N", 0.1667, 0.6667, 0.1288], ["N", 0.3333, 1.0, 0.1288], ["N", 0.1667, 0.1667, 0.1288], ["N", 0.3333, 0.5, 0.1288], ["N", 0.5, 0.8333, 0.1288], ["N", 0.5, 0.3333, 0.1288], ["N", 0.6667, 0.6667, 0.1288], ["N", 0.8333, 1.0, 0.1288], ["N", 0.6667, 0.1667, 0.1288], ["N", 0.8333, 0.5, 0.1288], ["N", 0.0, 0.8333, 0.1288], ["N", 1.0, 0.3333, 0.1288], ["Ga", 0.1667, 0.6667, 0.172], ["Ga", 0.3333, 1.0, 0.172], ["Ga", 0.1667, 0.1667, 0.172], ["Ga", 0.3333, 0.5, 0.172], ["Ga", 0.5, 0.8333, 0.172], ["Ga", 0.5, 0.3333, 0.172], ["Ga", 0.6667, 0.6667, 0.172], ["Ga", 0.8333, 1.0, 0.172], ["Ga", 0.6667, 0.1667, 0.172], ["Ga", 0.8333, 0.5, 0.172], ["Ga", 0.0, 0.8333, 0.172], ["Ga", 1.0, 0.3333, 0.172], ["N", 0.0, 0.5, 0.1861], ["N", 0.1667, 0.8333, 0.1861], ["N", 0.0, 0.0, 0.1861], ["N", 0.1667, 0.3333, 0.1861], ["N", 0.3333, 0.6667, 0.1861], ["N", 0.3333, 0.1667, 0.1861], ["N", 0.5, 0.5, 0.1861], ["N", 0.6667, 0.8333, 0.1861], ["N", 0.5, 0.0, 0.1861], ["N", 0.6667, 0.3333, 0.1861], ["N", 0.8333, 0.6667, 0.1861], ["N", 0.8333, 0.1667, 0.1861], ["Ga", 0.0, 0.5, 0.2294], ["Ga", 0.1667, 0.8333, 0.2294], ["Ga", 0.0, 0.0, 0.2294], ["Ga", 0.1667, 0.3333, 0.2294], ["Ga", 0.3333, 0.6667, 0.2294], ["Ga", 0.3333, 0.1667, 0.2294], ["Ga", 0.5, 0.5, 0.2294], ["Ga", 0.6667, 0.8333, 0.2294], ["Ga", 0.5, 0.0, 0.2294], ["Ga", 0.6667, 0.3333, 0.2294], ["Ga", 0.8333, 0.6667, 0.2294], ["Ga", 0.8333, 0.1667, 0.2294], ["N", 0.1667, 0.6667, 0.2435], ["N", 0.3333, 1.0, 0.2435], ["N", 0.1667, 0.1667, 0.2435], ["N", 0.3333, 0.5, 0.2435], ["N", 0.5, 0.8333, 0.2435], ["N", 0.5, 0.3333, 0.2435], ["N", 0.6667, 0.6667, 0.2435], ["N", 0.8333, 1.0, 0.2435], ["N", 0.6667, 0.1667, 0.2435], ["N", 0.8333, 0.5, 0.2435], ["N", 0.0, 0.8333, 0.2435], ["N", 1.0, 0.3333, 0.2435], ["H", 0.3333, 1.0, 0.266], ["H", 0.1667, 0.1667, 0.266], ["H", 0.3333, 0.5, 0.266], ["H", 0.5, 0.8333, 0.266], ["H", 0.6667, 0.6667, 0.266], ["H", 0.6667, 0.1667, 0.266], ["H", 0.8333, 0.5, 0.266], ["H", 0.0, 0.8333, 0.266], ["H", 1.0, 0.3333, 0.266], ["O", 0.5302, 0.1973, 0.8677], ["O", 0.8279, 0.9373, 0.7125], ["O", 0.8843, 0.5605, 0.8478], ["O", 0.766, 0.2568, 0.7632], ["O", 0.1778, 0.7631, 0.8723], ["O", 0.6807, 0.7447, 0.7648], ["Al", 0.1861, 0.1714, 0.6708], ["O", 0.3615, 0.1652, 0.9607], ["O", 0.6755, 0.8447, 0.9612], ["O", 0.795, 0.5949, 0.6654], ["Al", 0.4959, 0.5157, 0.8795], ["O", 0.2786, 0.4946, 0.7068], ["O", 0.3932, 0.1598, 0.7534], ["O", 0.3285, 0.1558, 0.6585], ["Al", 0.9062, 0.0958, 0.8229], ["Al", 0.8966, 0.3386, 0.7358], ["Al", 0.7486, 0.5719, 0.8299], ["O", 0.7126, 0.4782, 0.7952], ["Al", 0.3745, 0.0231, 0.9441], ["O", 0.3515, 0.6503, 0.6575], ["O", 0.8318, 0.6875, 0.957], ["O", 0.6671, 0.3559, 0.9617], ["Al", 0.9382, 0.5901, 0.6847], ["O", 0.1245, 0.7913, 0.6577], ["O", 0.2574, 0.4743, 0.797], ["Al", 0.9999, 0.6959, 0.8704], ["O", 0.7627, 0.7384, 0.8258], ["Al", 0.5187, 0.8351, 0.9476], ["O", 0.2055, 0.8666, 0.9552], ["O", 0.4908, 0.9636, 0.7669], ["O", 0.296, 0.9923, 0.8318], ["O", 0.5224, 0.4072, 0.9078], ["Al", 0.8845, 0.5741, 0.9359], ["O", 0.9477, 0.2635, 0.7061], ["O", 0.3336, 0.8042, 0.7015], ["O", 0.7865, 0.4202, 0.9118], ["O", 0.1441, 0.5008, 0.8576], ["Ga", 0.3246, 0.8469, 0.8474], ["O", 0.282, 0.7261, 0.8149], ["O", 0.3573, 0.5146, 0.9045], ["O", 0.1567, 0.3422, 0.9591], ["Al", 0.1872, 0.7825, 0.9157], ["Al", 0.6743, 0.7962, 0.8024], ["O", 0.0718, 0.9737, 0.7504], ["O", 0.2153, 0.2303, 0.7648], ["Al", 0.728, 0.257, 0.9339], ["O", 0.3401, 0.9538, 0.9079], ["O", 0.541, 0.7801, 0.7096], ["Al", 0.6899, 0.7814, 0.7249], ["Ga", 0.3294, 0.4919, 0.944], ["Al", 0.8178, 0.8288, 0.8677], ["O", 0.0009, 0.2202, 0.9057], ["O", 0.8567, 0.1748, 0.6574], ["O", 0.5374, 0.1756, 0.926], ["O", 0.7251, 0.9775, 0.8033], ["Al", 0.6261, 0.4981, 0.6877], ["Al", 0.1308, 0.9934, 0.843], ["O", 0.4949, 0.6825, 0.8085], ["O", 0.4742, 0.0045, 0.6585], ["O", 0.9949, 0.6975, 0.9098], ["O", 0.8824, 0.6587, 0.7607], ["Ga", 0.8348, 0.8535, 0.9425], ["Al", 0.5243, 0.0581, 0.8931], ["Al", 0.0006, 0.3742, 0.8405], ["Al", 0.2483, 0.5777, 0.889], ["Al", 0.5041, 0.3223, 0.9429], ["Al", 0.2285, 0.114, 0.7339], ["O", 0.9701, 0.5252, 0.9603], ["O", 0.3674, 0.4624, 0.8495], ["Al", 0.3616, 0.6757, 0.7174], ["O", 0.6634, 0.9042, 0.6603], ["O", 0.0144, 0.0376, 0.6595], ["O", 0.9556, 0.4042, 0.8043], ["O", 0.854, 0.2144, 0.8463], ["O", 0.5034, 0.5102, 0.6622], ["Al", 0.7745, 0.3569, 0.796], ["O", 0.9566, 0.1614, 0.782], ["O", 0.5369, 0.325, 0.6979], ["O", 0.3942, 0.6668, 0.9626], ["O", 0.0708, 0.3969, 0.75], ["O", 0.0464, 0.7254, 0.7094], ["Al", 0.393, 0.2898, 0.7765], ["Al", 0.7005, 0.5854, 0.7606], ["Al", 0.2045, 0.8461, 0.6914], ["O", 0.6182, 0.4799, 0.8566], ["O", 0.8298, 0.987, 0.856], ["O", 0.6146, 0.1995, 0.8094], ["Al", 0.4176, 0.5718, 0.7779], ["O", 0.4849, 0.9648, 0.9632], ["Al", 0.3405, 0.4988, 0.6702], ["O", 0.0304, 0.0154, 0.8135], ["O", 0.5426, 0.0645, 0.7095], ["O", 0.9722, 0.0348, 0.9591], ["O", 0.2068, 0.3338, 0.6568], ["Al", 0.3233, 0.5872, 0.831], ["O", 0.5143, 0.9589, 0.8587], ["O", 0.6718, 0.61, 0.7193], ["O", 0.2733, 0.0106, 0.7094], ["O", 0.3763, 0.6968, 0.8635], ["O", 0.1775, 0.2073, 0.7085], ["O", 0.3828, 0.2602, 0.8146], ["Ga", 0.8495, 0.1286, 0.8829], ["Ga", 0.0446, 0.7913, 0.7478], ["Al", 0.5178, 0.1737, 0.6809], ["O", 0.9881, 0.8433, 0.8595], ["Al", 0.8579, 0.3173, 0.6769], ["O", 0.8472, 0.8802, 0.9048], ["Al", 0.0778, 0.3482, 0.7877], ["O", 0.6871, 0.2811, 0.66], ["O", 0.6245, 0.7061, 0.8755], ["Al", 0.5192, 0.9098, 0.6857], ["Ga", 0.641, 0.3703, 0.8846], ["O", 0.457, 0.4453, 0.9613], ["O", 0.2342, 0.8507, 0.7558], ["Ga", 0.5524, 0.8235, 0.876], ["O", 0.54, 0.8859, 0.9117], ["Al", 0.4064, 0.0148, 0.7381], ["Al", 0.1262, 0.3337, 0.719], ["Ga", 0.3317, 0.7922, 0.7784], ["Al", 0.4571, 0.1623, 0.832], ["O", 0.4948, 0.4707, 0.7669], ["Al", 0.0558, 0.0785, 0.7777], ["O", 0.2142, 0.6413, 0.92], ["O", 0.9802, 0.4842, 0.66], ["Ga", 0.8468, 0.0204, 0.6777], ["O", 0.207, 0.1492, 0.8615], ["O", 0.0888, 0.2748, 0.8268], ["O", 0.3618, 0.6669, 0.7556], ["O", 0.8401, 0.2069, 0.9575], ["Al", 0.256, 0.2893, 0.8391], ["O", 0.7143, 0.1475, 0.9018], ["Al", 0.9947, 0.2, 0.9429], ["Ga", 0.6536, 0.0805, 0.786], ["O", 0.8587, 0.4319, 0.7085]]}, "definitions": "The barrier for holes is the channel's valence edge less the insulator's, and that for electrons is the insulator's conduction edge less the channel's. By our own rule, the glass's valence edge passes over one filled level for every 20 anions, which in oxides usually puts it 0.2 to 0.7 eV under the highest, and with nitrogen can put it further. Its conduction edge passes over up to as many empty levels that are spread over fewer than ten atoms.", "run_times": ["r²SCAN and HSE06 on the channel's crystal (4 atoms): 11 s on 16 vCPUs (Intel Xeon).", "melt, quench and vibrations of the glass with PET-MAD, 6 runs (125 atoms): 2,874 to 4,564 s each on 4 vCPUs (AMD EPYC).", "r²SCAN relaxation of the glass in the DFT code, 6 runs (125 atoms): 117 to 201 s each on 16 vCPUs (AMD EPYC).", "levels of the glass in the DFT code, once with HSE06 and twice with dielectric-dependent PBE0, 6 runs (125 atoms): 174 to 413 s each on 16 vCPUs (AMD EPYC, Intel Xeon).", "melt and quench of the insulator on the channel with PET-MAD, 10 runs (302 atoms): 736 to 3,460 s each on 16 vCPUs (AMD EPYC, Intel Xeon).", "r²SCAN relaxation of the stack in the DFT code, 10 runs (392 atoms): 294 to 611 s each on 16 vCPUs (AMD EPYC, Intel Xeon)."]}